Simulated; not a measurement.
{"formula": "Zn2(O2)F4", "space_group": "Cm", "property": "relaxed structure and formation energy", "method": {"name": "r²SCAN+rVV10", "program": "dft", "known_error": "On layered crystals in our tests, it missed measured formation enthalpies by 0.08 eV per atom and volumes by 1.9% on average; but in 131 F-rich crystals, r²SCAN+rVV10, mostly without a U, made every volume smaller than the measured one, by 6% on average. Its competing phases and elements may have used any of our builds. Put on one zero, their energies agreed within 0.13 meV per atom in nine of ten, but about one magnetic run in fifty ended in another state."}, "notes": ["The hull is built from a list of measured and predicted phases of these elements, in the same method. Most of those were relaxed by a learned potential and then loosely by DFT, which in a few left the potential's cell as it was.", "A label such as Zn1 counts that element's sites, in the structure's order.", "The formation energy is relative to hcp Zn, O₂ molecules and F₂ molecules.", "Its gap is called direct or indirect in the zone of the magnetic cell, which is twice as large as the crystal's primitive cell and folds its bands.", "Where the moments lie on non-metals, the gap in r²SCAN+rVV10 can be far narrower than a hybrid functional's.", "r²SCAN+rVV10 can choose the wrong magnetic order, or give one to a crystal that really has none."], "caution": "Some of these results are doubtful; see the notes after them.", "structure": {"cell": {"a": 5.405, "b": 3.111, "c": 12.147, "beta": 97.93}, "sites": [["Zn", "2a", 0, 0, 0], ["Zn", "2a", 0.2264, 0, 0.6577], ["O", "2a", 0.4181, 0, 0.2794], ["O", "2a", 0.4827, 0, 0.3781], ["F", "2a", 0.3085, 0, 0.9202], ["F", "2a", 0.5843, 0, 0.7371], ["F", "2a", 0.6915, 0, 0.0799], ["F", "2a", 0.8682, 0, 0.5775]], "relaxed_in": "r²SCAN+rVV10", "before_relaxation": {"source": "a calculated one from the Alexandria database", "space_group": "Cm", "cell": {"a": 5.543, "b": 3.197, "c": 13.087, "beta": 94.71}, "sites": [["Zn", "2a", 0, 0, 0], ["Zn", "2a", 0.2634, 0, 0.6509], ["O", "2a", 0.4093, 0, 0.2809], ["O", "2a", 0.5051, 0, 0.3693], ["F", "2a", 0.3191, 0, 0.9257], ["F", "2a", 0.6108, 0, 0.7251], ["F", "2a", 0.681, 0, 0.0743], ["F", "2a", 0.9154, 0, 0.5766]]}}, "values": {"formation_energy_eV_per_atom": -1.908, "energy_above_hull_meV_per_atom": 73, "cohesive_energy_eV_per_atom": 3.48, "band_gap_eV": 2.67, "gap_is_direct": false, "least_direct_gap_eV": 2.88, "density_g_per_cm3": 3.92, "volume_Å3_per_atom": 12.64, "magnetic_order": "antiferromagnetic", "kind_of_order_is_decided_in_this_method": true, "net_moment_μB_per_formula_unit": 0.0, "dimensions_of_bonding": 2, "is_polar": true, "nearest_neighbours_Å": {"O–O": 1.2, "Zn–F": 2.04}, "neighbours": {"Zn1 and Zn2": "6 F at 2.04 Å [ZnF₆ octahedron, angles 80 to 100°]", "O1 and O2": "1 O at 1.20 Å", "F1, F2, F3 and F4": "3 Zn at 2.04 Å"}, "shortest_distances_of_other_pairs_Å": {"Zn–Zn": 3.11}, "lowest_mixture_of_other_formulas": [{"formula": "ZnF2", "space_group": "P4_2/mnm", "share_of_atoms": 0.75, "formation_energy_eV_per_atom": -2.619, "structure_is_from": "the Materials Project"}, {"formula": "O2", "space_group": "C2/m", "share_of_atoms": 0.25, "formation_energy_eV_per_atom": -0.068, "structure_is_from": "the Materials Project"}], "energy_above_that_mixture_meV_per_atom": 73}, "notes_on_the_results": {"notes": ["DFT reaches this structure both by itself and after a learned potential has taken the relaxation's first steps. No distortion of lower symmetry was looked for, except any that an order of spins or orbitals brings, so the crystal may be unstable against one.", "Through its 6 F, each Zn shares edges with 6 Zn. That count leaves out O.", "The strongest bonds, judged by their lengths, form layers and separate O₂ groups, and the shortest contact between those is F–F at 2.84 Å. That joins two of one kind of part, and not parts of different kinds.", "Another structure of this formula, one from Alexandria in space group C2/m, lies 19 meV per atom above the crystal.", "In its magnetic order, a distortion strains the crystal by up to 0.4% and shifts atoms by up to 0.08 Å, which is averaged out in the structure that is given."]}, "run_times": {"relaxation_and_ground_state": ["The learned potential PET-MAD, first guess at the structure, which DFT may not use (8 atoms): 22 s on 4 vCPUs (AMD EPYC).", "r²SCAN+rVV10 single point, 13 runs: from 7 s (8 atoms, 80 k-points, spin-polarised, light settings) to 32 s (8 atoms, 192 k-points, spin-polarised, light settings) on 4 vCPUs (Intel Xeon), summing to 4.0 min.", "r²SCAN+rVV10 single point, 7 runs (spin-polarised, light settings): from 4 s (16 atoms, 40 k-points) to 15 s (16 atoms, 96 k-points) on 16 vCPUs, summing to 63 s.", "r²SCAN+rVV10 relaxation, 8 runs (spin-polarised): from 6 s (8 atoms, 96 k-points, 2 steps) to 35 s (16 atoms, 216 k-points, 7 steps) on 16 vCPUs, summing to 2.4 min.", "r²SCAN+rVV10 single point, 2 runs (8 atoms, spin-polarised, light settings): 21 s (80 k-points) and 65 s (162 k-points) on 4 vCPUs (Intel Xeon).", "r²SCAN+rVV10 single point with band energies, 2 runs (16 atoms, 216 k-points, spin-polarised): 43 s (bands at 76 k-points) and 64 s (bands at 181 k-points) on 16 vCPUs (Intel Xeon).", "Together these used 1.8 vCPU-hours."]}}